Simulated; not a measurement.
{"formula": "Ba4SrIn2", "space_group": "R-3m", "property": "plasma frequency and Fermi velocity", "method": {"name": "r²SCAN", "program": "The DFT code and BoltzTraP2 26.3.1", "known_error": "In our tests on 28 metals, its plasma frequencies missed the measured ones by 13% in the median and were mostly too high, most of all in the magnets Fe and FeSn, at 1.7 and 2.6 times the measured."}, "notes": ["BoltzTraP2 interpolated the bands from 512 irreducible k-points. The sums over the Fermi surface are at 300 K, without spin–orbit coupling. The plasma frequency is Drude's, unscreened. All electrons are taken to have one mean free path λ, which isn't calculated. Correlations that make electrons heavier are left out.", "These are the figures of the magnetic order that is given, and can change much with that order."], "caution": "The crystal's structure or ground state is in some doubt; see the notes after the results.", "values": {"plasma_frequency_eV": 1.78, "rms_fermi_velocity_1e5_m_per_s": 2.39, "resistivity_times_mean_free_path_1e-16_ohm_m2": 40.0, "lowest_plasma_frequency_eV": 1.54, "highest_plasma_frequency_eV": 1.89, "resistivity_times_mean_free_path_along_best_axis_1e-16_ohm_m2": 36.7, "resistivity_times_mean_free_path_along_worst_axis_1e-16_ohm_m2": 49.1, "spin_polarisation_of_current_percent": 32}, "structure": {"cell": {"a": 6.079, "c": 29.639}, "sites": [["Ba", "6c", 0, 0, 0.1351], ["Ba", "6c", 0, 0, 0.3937], ["Sr", "3a", 0, 0, 0], ["In", "6c", 0, 0, 0.2627]], "relaxed_in": "r²SCAN", "starting_structure": "a calculated one from the Alexandria database"}, "ground_state": {"method": "r²SCAN", "program": "dft", "energy_above_hull_meV_per_atom": 44, "magnetic_order": "ferromagnetic", "kind_of_order_is_decided_in_this_method": false}, "notes_on_the_results": {"notes": ["The plasma frequency is 1.89 eV in the ab plane and 1.54 along c, with a root mean square of 1.78.", "The resistivity times λ is 36.7 × 10⁻¹⁶ Ω m² in the ab plane and 49.1 along c, with a harmonic mean of 40.0.", "The mean plasma frequency is 1.45 eV for the majority spin and 1.04 eV for the minority spin, which add in squares. In these sums the two spins have 0.57 and 0.39 states per eV and atom, with root-mean-square velocities of 2.51 and 2.20 × 10⁵ m/s. With one relaxation time, the current's spin polarisation is 32%, in favour of the majority spin.", "The remaining notes are on the crystal's structure and ground state.", "The magnetic order is undecided, since a rougher run with opposed spins, which are slight within the atomic spheres, ended near or below parallel spins and wasn't followed up. DFT often gives a metal weak moments that the real one lacks, so this one's may not be real."]}, "run_times": {"this_property": ["r²SCAN single point with band energies, 7 runs (7 atoms, 256 k-points, spin-polarised): from 13 s (bands at 35 k-points) to 33 s (bands at 512 k-points) on 16 vCPUs (AMD EPYC), summing to 2.7 min.", "BoltzTraP2, band interpolation and Boltzmann transport, 4 runs (7 atoms, 11 bands): from 4 s (35 irreducible k-points) to 6 s (512 irreducible k-points) on 4 vCPUs (AMD EPYC), summing to 19 s.", "Together these used 44 vCPU-minutes."]}}